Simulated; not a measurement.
{"material": "amorphous Ho₂O₃ on monolayer WSe₂", "family": "amorphous insulators on monolayer channels", "design": {"channel": "WSe2", "host": "Ho", "guest": null, "share": 0.4, "nitrogen": 0}, "what": "one periodic stack of amorphous Ho₂O₃ and monolayer WSe₂, with two interfaces", "formula": "Ho46W12H8O73Se24", "method": "A stack is periodic, with one perfect trigonal prismatic sheet of 12 formula units between the two faces of a film of the insulator. The film was melted and quenched alone by the learned potential PET-MAD, with every mass set to 25 u, and four hydrogens on each face, which extra anions balance (two H₂O in an oxide). Restraints kept it within 21 Å, the anions apart, and each hydrogen on an anion near its face. That potential, with D3's dispersion, laid the sheet on the film and set the stack's height. Then r²SCAN+rVV10 relaxed its atoms for up to about eight steps at Γ, and r²SCAN at one other k-point lined up the sheet and the film's middle by the potentials at their atoms. The insulator's edges are medians over 6 cells of the glass alone, which PET-MAD quenched and r²SCAN relaxed. They are from PBE0 with 1/ε∞ of exact exchange, in one snapshot of PET-MAD's zero-point and 300 K vibrations. The sheet is cut from the 2H crystal, as r²SCAN+rVV10 relaxes that. Its edges are the free sheet's in HSE06, each moved as spin–orbit coupling moves r²SCAN's. The code is our DFT code, but for the crystal, the spin–orbit shifts and the glass's ε∞, which are VASP's.", "check_against_measurements": {"summary": "This method failed its check, against 20 barriers for holes by photoemission on MoS₂ and WS₂ of one or more layers. A change of insulator was 1.31 eV off (root mean square), where 0.5 was allowed and predicting no change gives 1.28. The values were 1.0 eV off, and the worst, one each of TiO₂ and ZnO, 2.5 eV. Three changes of channel on silica were 0.95 eV off, against 0.57. Six conduction edges by internal photoemission were from 0.4 eV too low to 1.4 eV too high. These figures are from before hydrogen was tethered to the anions in the melt. The channel's gap, which the barrier for electrons subtracts, is unchecked, as are the density, the permittivity and the bonds.", "properties": {}}, "known_limit": "Where our DFT code holds a lanthanide's 4f shell in the core, it uses pslibrary's PAW files with an added f projector. That projector was set by agreement with VASP, so a repeat in VASP isn't wholly independent.", "caveats": ["The barriers rest on the dipoles of the film's faces, which the potential and the assumed amount of hydrogen set, and the standard errors leave that out. The potential feels no long-range field, and nothing keeps a film unpolarised. So a stack's barriers are for the film's middle, between faces whose own can differ by 2 eV. An insulator that is grown on a sheet may meet it quite differently, and its screening of the sheet's gap isn't included.", "A stack has a gap if r²SCAN gives it over 0.3 eV at its one k-point. The others are averaged in, and the mean is unsound if they are the majority.", "The learned potential treated Ho as Y. DFT has Ho with its 4f shell in the core, so the edges leave out any 4f levels.", "By our own rule, a cell is partly crystallised if its cations' strongest Bragg peak is over half a perfect crystal's. Glassy ones have 0.15 to 0.4 of it, and some lie between.", "The hybrid's gaps of these glasses can miss those of real films by about 2 eV either way. Silica's is 9.9 eV against a measured 8.9 (Afanas'ev and Stesmans, 2000).", "The quick quench leaves defects in some films, such as molecules of water, or silicon with under four anions."], "this_stack": {"electron_barrier_ev": 2.59, "hole_barrier_ev": 0.891, "r2scan_gap_at_one_k_point_ev": 1.645}, "mean_of_all_stacks": {"electron_barrier_ev": 2.471, "hole_barrier_ev": 1.01, "percent_with_a_gap": 100.0}, "partly_crystallised": false, "strongest_bragg_peak_of_the_cations": 0.278, "closest_pair_across_without_hydrogen": {"atoms": "Se–O", "angstrom": 2.99}, "hydrogens_on_no_anion": 0, "oxygens_with_two_or_more_hydrogens": 0, "quench_ps": 15.0, "structure_from_learned_potential": {"lattice_angstrom": [[11.424, 0.0, 0.0], [-5.712, 9.894, 0.0], [0.0, 0.0, 23.846]], "sites_fractional": [["W", 0.1433, 0.6369, 0.0604], ["Se", 0.8099, 0.305, 0.9913], ["Se", 0.8094, 0.3042, 0.1306], ["W", 0.31, 0.9717, 0.0598], ["Se", 0.9766, 0.6366, 0.991], ["Se", 0.9776, 0.6387, 0.1303], ["W", 0.1406, 0.1369, 0.0607], ["Se", 0.8086, 0.8041, 0.9909], ["Se", 0.8108, 0.8046, 0.1283], ["W", 0.3089, 0.4711, 0.0606], ["Se", 0.9761, 0.1383, 0.9905], ["Se", 0.9743, 0.1376, 0.1298], ["W", 0.4769, 0.8057, 0.0598], ["Se", 0.1438, 0.4713, 0.9903], ["Se", 0.1436, 0.4713, 0.1307], ["W", 0.4773, 0.3041, 0.0608], ["Se", 0.1434, 0.9722, 0.9904], ["Se", 0.1416, 0.9707, 0.1288], ["W", 0.6426, 0.6367, 0.0604], ["Se", 0.3079, 0.3021, 0.9925], ["Se", 0.3088, 0.3028, 0.1292], ["W", 0.8087, 0.9722, 0.0599], ["Se", 0.4762, 0.6371, 0.9907], ["Se", 0.4768, 0.6391, 0.1298], ["W", 0.6425, 0.1377, 0.06], ["Se", 0.3091, 0.8044, 0.9902], ["Se", 0.3101, 0.8047, 0.1294], ["W", 0.8098, 0.4715, 0.061], ["Se", 0.4763, 0.1384, 0.9901], ["Se", 0.4763, 0.1367, 0.1302], ["W", 0.977, 0.804, 0.0598], ["Se", 0.6431, 0.4705, 0.9911], ["Se", 0.6431, 0.4715, 0.1308], ["W", 0.9773, 0.3057, 0.0605], ["Se", 0.6428, 0.9716, 0.9898], ["Se", 0.6425, 0.9721, 0.1296], ["Ho", 0.3081, 0.4854, 0.8352], ["Ho", 0.64, 0.1443, 0.7574], ["Ho", 0.0354, 0.512, 0.7538], ["O", 0.1801, 0.0051, 0.402], ["Ho", 0.9215, 0.717, 0.6801], ["O", 0.2701, 0.2588, 0.609], ["O", 0.871, 0.2773, 0.7738], ["Ho", 0.8283, 0.6956, 0.3446], ["Ho", 0.3974, 0.2392, 0.5456], ["O", 0.2223, 0.6715, 0.7031], ["O", 0.0261, 0.6945, 0.4925], ["Ho", 0.498, 0.3789, 0.2962], ["O", 0.9406, 0.5162, 0.8438], ["O", 0.7023, 0.1363, 0.5385], ["O", 0.5938, 0.8098, 0.3506], ["O", 0.631, 0.4864, 0.8118], ["O", 0.8697, 0.587, 0.5988], ["Ho", 0.8629, 0.735, 0.5299], ["Ho", 0.0253, 0.5486, 0.4187], ["O", 0.7336, 0.2352, 0.6728], ["Ho", 0.2719, 0.8502, 0.6259], ["O", 0.9939, 0.1403, 0.5971], ["O", 0.5121, 0.2236, 0.6189], ["O", 0.202, 0.5936, 0.8199], ["O", 0.6262, 0.2247, 0.4279], ["Ho", 0.8437, 0.6292, 0.8089], ["O", 0.942, 0.0699, 0.7176], ["O", 0.9084, 0.9357, 0.3653], ["O", 0.5777, 0.4788, 0.6653], ["O", 0.3426, 0.4351, 0.2526], ["Ho", 0.5578, 0.5744, 0.7457], ["Ho", 0.5258, 0.0147, 0.4799], ["Ho", 0.1447, 0.7042, 0.2729], ["Ho", 0.1393, 0.3151, 0.5464], ["Ho", 0.5548, 0.5967, 0.5919], ["O", 0.3902, 0.0966, 0.4848], ["Ho", 0.1836, 0.9073, 0.4839], ["O", 0.228, 0.107, 0.8252], ["O", 0.6291, 0.9499, 0.7544], ["O", 0.2209, 0.9822, 0.572], ["O", 0.6866, 0.8503, 0.241], ["Ho", 0.6824, 0.4393, 0.4478], ["O", 0.2588, 0.9355, 0.2465], ["O", 0.4663, 0.1872, 0.7522], ["Ho", 0.8194, 0.2276, 0.4505], ["Ho", 0.1268, 0.0055, 0.3116], ["O", 0.4922, 0.3822, 0.392], ["O", 0.7137, 0.1266, 0.2966], ["O", 0.4205, 0.412, 0.8891], ["O", 0.4918, 0.6705, 0.6761], ["Ho", 0.131, 0.3706, 0.31], ["O", 0.9889, 0.9397, 0.5032], ["Ho", 0.0935, 0.0304, 0.6268], ["O", 0.856, 0.4226, 0.4825], ["Ho", 0.4832, 0.283, 0.8319], ["Ho", 0.4118, 0.7886, 0.7571], ["Ho", 0.8181, 0.3503, 0.3059], ["Ho", 0.3352, 0.4331, 0.4201], ["O", 0.8744, 0.8395, 0.622], ["O", 0.6814, 0.7709, 0.5336], ["Ho", 0.6575, 0.7818, 0.4377], ["O", 0.9667, 0.1841, 0.4887], ["O", 0.0406, 0.3963, 0.6087], ["O", 0.7799, 0.7312, 0.7419], ["Ho", 0.3964, 0.2721, 0.6844], ["O", 0.0246, 0.4731, 0.2675], ["Ho", 0.3341, 0.6825, 0.518], ["O", 0.3322, 0.8871, 0.8148], ["O", 0.6365, 0.5974, 0.2985], ["Ho", 0.2499, 0.9668, 0.7513], ["O", 0.0596, 0.7459, 0.7763], ["O", 0.0156, 0.1264, 0.2727], ["O", 0.7036, 0.9888, 0.4511], ["Ho", 0.4915, 0.6725, 0.2787], ["Ho", 0.7141, 0.4043, 0.6427], ["O", 0.6168, 0.2944, 0.2711], ["Ho", 0.777, 0.9855, 0.3132], ["O", 0.1432, 0.4987, 0.4856], ["O", 0.7346, 0.0071, 0.6324], ["Ho", 0.001, 0.5258, 0.5522], ["O", 0.8534, 0.5169, 0.718], ["Ho", 0.1491, 0.7346, 0.8548], ["O", 0.4733, 0.6593, 0.8025], ["O", 0.4489, 0.996, 0.3655], ["O", 0.3501, 0.5257, 0.5707], ["Ho", 0.0536, 0.0941, 0.4332], ["O", 0.9552, 0.3386, 0.3748], ["O", 0.3518, 0.1566, 0.3073], ["Ho", 0.25, 0.5353, 0.6521], ["Ho", 0.9221, 0.2221, 0.6661], ["O", 0.3255, 0.8261, 0.4588], ["O", 0.3746, 0.7826, 0.2777], ["Ho", 0.4872, 0.0576, 0.281], ["O", 0.9757, 0.7861, 0.8745], ["O", 0.1747, 0.2573, 0.371], ["O", 0.7653, 0.6668, 0.4383], ["O", 0.8329, 0.5096, 0.3677], ["O", 0.117, 0.3757, 0.7175], ["O", 0.5841, 0.4504, 0.5325], ["O", 0.1237, 0.8717, 0.6741], ["O", 0.3537, 0.3761, 0.7655], ["O", 0.4465, 0.896, 0.5627], ["O", 0.1993, 0.6589, 0.5879], ["O", 0.2009, 0.114, 0.7095], ["O", 0.2544, 0.266, 0.4841], ["Ho", 0.749, 0.8946, 0.7014], ["O", 0.6457, 0.2276, 0.8447], ["Ho", 0.8585, 0.3087, 0.8582], ["O", 0.3137, 0.5436, 0.3455], ["Ho", 0.5848, 0.0664, 0.6181], ["O", 0.1595, 0.6953, 0.3602], ["Ho", 0.375, 0.7724, 0.3752], ["Ho", 0.8139, 0.0078, 0.5471], ["O", 0.4212, 0.9592, 0.692], ["O", 0.0063, 0.7886, 0.2918], ["O", 0.0829, 0.2864, 0.8531], ["O", 0.4436, 0.6525, 0.4473], ["Ho", 0.1177, 0.2033, 0.7652], ["Ho", 0.405, 0.153, 0.3968], ["H", 0.3267, 0.4045, 0.2141], ["H", 0.0054, 0.1257, 0.2324], ["H", 0.2393, 0.958, 0.2101], ["H", 0.7374, 0.8278, 0.2153], ["H", 0.0908, 0.239, 0.8851], ["H", 0.1778, 0.0516, 0.8567], ["H", 0.9422, 0.7989, 0.9095], ["H", 0.51, 0.4889, 0.8933]]}, "structure_after_r2scan": {"lattice_angstrom": [[11.424, 0.0, 0.0], [-5.712, 9.894, 0.0], [0.0, 0.0, 23.846]], "sites_fractional": [["W", 0.1073, 0.6069, 0.0584], ["Se", 0.7762, 0.276, 0.9884], ["Se", 0.7746, 0.275, 0.1286], ["W", 0.2752, 0.9425, 0.0585], ["Se", 0.9411, 0.608, 0.9885], ["Se", 0.9418, 0.6082, 0.1291], ["W", 0.1073, 0.1078, 0.0593], ["Se", 0.7748, 0.7756, 0.9887], ["Se", 0.7748, 0.7744, 0.1281], ["W", 0.2747, 0.442, 0.0581], ["Se", 0.9412, 0.1081, 0.9888], ["Se", 0.9398, 0.1079, 0.129], ["W", 0.4419, 0.776, 0.0578], ["Se", 0.1081, 0.4414, 0.9879], ["Se", 0.1088, 0.4418, 0.1291], ["W", 0.442, 0.2756, 0.0578], ["Se", 0.109, 0.9434, 0.989], ["Se", 0.1084, 0.9413, 0.129], ["W", 0.6079, 0.6077, 0.0581], ["Se", 0.2727, 0.2735, 0.9886], ["Se", 0.2752, 0.2748, 0.1281], ["W", 0.7733, 0.9418, 0.0586], ["Se", 0.4412, 0.6085, 0.9881], ["Se", 0.4424, 0.6103, 0.1281], ["W", 0.6082, 0.1082, 0.0578], ["Se", 0.2734, 0.7749, 0.988], ["Se", 0.2746, 0.7745, 0.1279], ["W", 0.7747, 0.4421, 0.0587], ["Se", 0.4414, 0.1086, 0.9876], ["Se", 0.4426, 0.1095, 0.128], ["W", 0.9423, 0.775, 0.0586], ["Se", 0.6087, 0.4417, 0.9878], ["Se", 0.6075, 0.4416, 0.1287], ["W", 0.9424, 0.2757, 0.0588], ["Se", 0.6083, 0.942, 0.9876], ["Se", 0.6069, 0.9421, 0.1288], ["Ho", 0.293, 0.4819, 0.8169], ["Ho", 0.6377, 0.1499, 0.7518], ["Ho", 0.0472, 0.532, 0.7505], ["O", 0.1948, 0.0182, 0.4078], ["Ho", 0.9307, 0.7336, 0.6785], ["O", 0.282, 0.2632, 0.6055], ["O", 0.8803, 0.2963, 0.7643], ["Ho", 0.8446, 0.7082, 0.3463], ["Ho", 0.4109, 0.2462, 0.5429], ["O", 0.2386, 0.6905, 0.7025], ["O", 0.039, 0.7037, 0.4952], ["Ho", 0.505, 0.3808, 0.2994], ["O", 0.9493, 0.5247, 0.8375], ["O", 0.7116, 0.1245, 0.5339], ["O", 0.5945, 0.7962, 0.3572], ["O", 0.6348, 0.4999, 0.8108], ["O", 0.8782, 0.6009, 0.599], ["Ho", 0.8767, 0.7438, 0.5302], ["Ho", 0.033, 0.5576, 0.4238], ["O", 0.7399, 0.2459, 0.6698], ["Ho", 0.2888, 0.8602, 0.6257], ["O", 0.0093, 0.1547, 0.6044], ["O", 0.528, 0.2368, 0.6152], ["O", 0.2106, 0.614, 0.8166], ["O", 0.644, 0.2333, 0.4261], ["Ho", 0.8463, 0.6325, 0.8045], ["O", 0.9395, 0.0796, 0.7246], ["O", 0.9253, 0.9482, 0.3693], ["O", 0.5845, 0.4866, 0.6619], ["O", 0.3635, 0.4416, 0.2539], ["Ho", 0.5664, 0.5828, 0.7414], ["Ho", 0.5389, 0.0152, 0.4741], ["Ho", 0.1612, 0.7152, 0.2772], ["Ho", 0.1512, 0.3249, 0.5515], ["Ho", 0.5613, 0.6035, 0.5903], ["O", 0.4108, 0.1024, 0.4838], ["Ho", 0.2021, 0.916, 0.4858], ["O", 0.2329, 0.1136, 0.82], ["O", 0.6337, 0.9593, 0.7566], ["O", 0.249, 0.9984, 0.5714], ["O", 0.7058, 0.8651, 0.2551], ["Ho", 0.6939, 0.4454, 0.4473], ["O", 0.3045, 0.9288, 0.235], ["O", 0.4687, 0.1924, 0.7475], ["Ho", 0.8336, 0.2367, 0.4552], ["Ho", 0.1271, 0.0293, 0.3209], ["O", 0.4998, 0.3791, 0.3932], ["O", 0.7268, 0.1363, 0.2991], ["O", 0.3957, 0.4102, 0.8798], ["O", 0.5069, 0.6816, 0.6717], ["Ho", 0.1386, 0.3792, 0.3159], ["O", 0.0105, 0.952, 0.5106], ["Ho", 0.1108, 0.0374, 0.6209], ["O", 0.8617, 0.4294, 0.4875], ["Ho", 0.4841, 0.2967, 0.8243], ["Ho", 0.4169, 0.8017, 0.7597], ["Ho", 0.8293, 0.3577, 0.3117], ["Ho", 0.3504, 0.4337, 0.4226], ["O", 0.8882, 0.8582, 0.6204], ["O", 0.6961, 0.7835, 0.5353], ["Ho", 0.6638, 0.7821, 0.4433], ["O", 0.976, 0.1886, 0.4956], ["O", 0.0518, 0.4094, 0.6169], ["O", 0.7866, 0.7413, 0.7396], ["Ho", 0.4047, 0.2794, 0.6799], ["O", 0.0328, 0.4831, 0.2716], ["Ho", 0.3399, 0.6873, 0.5199], ["O", 0.3359, 0.9014, 0.8138], ["O", 0.6527, 0.597, 0.3016], ["Ho", 0.2598, 0.9776, 0.7467], ["O", 0.0661, 0.7578, 0.772], ["O", 0.0427, 0.1587, 0.277], ["O", 0.7215, 0.0015, 0.4336], ["Ho", 0.5085, 0.6752, 0.2829], ["Ho", 0.7256, 0.4186, 0.6433], ["O", 0.6245, 0.297, 0.2772], ["Ho", 0.7676, 0.9919, 0.3358], ["O", 0.1451, 0.5056, 0.4913], ["O", 0.7478, 0.0257, 0.6359], ["Ho", 0.0119, 0.5349, 0.5561], ["O", 0.8597, 0.5324, 0.717], ["Ho", 0.1509, 0.7481, 0.8501], ["O", 0.4694, 0.6585, 0.7948], ["O", 0.4653, 0.9953, 0.3683], ["O", 0.3551, 0.5312, 0.5732], ["Ho", 0.0687, 0.1057, 0.4409], ["O", 0.9675, 0.3495, 0.3794], ["O", 0.3557, 0.1495, 0.3075], ["Ho", 0.2648, 0.5498, 0.6546], ["Ho", 0.9265, 0.2325, 0.6716], ["O", 0.3346, 0.8283, 0.4593], ["O", 0.3811, 0.7707, 0.2826], ["Ho", 0.504, 0.066, 0.2837], ["O", 0.9715, 0.7806, 0.8733], ["O", 0.1829, 0.2587, 0.3746], ["O", 0.7789, 0.6779, 0.4397], ["O", 0.847, 0.5227, 0.3715], ["O", 0.1495, 0.4005, 0.7288], ["O", 0.5867, 0.4585, 0.5277], ["O", 0.135, 0.8797, 0.6698], ["O", 0.3737, 0.3786, 0.7585], ["O", 0.4563, 0.9008, 0.5613], ["O", 0.2093, 0.6668, 0.5901], ["O", 0.2057, 0.12, 0.7046], ["O", 0.2594, 0.2712, 0.4871], ["Ho", 0.7517, 0.9051, 0.7039], ["O", 0.6524, 0.2414, 0.8366], ["Ho", 0.8638, 0.3163, 0.8483], ["O", 0.331, 0.5414, 0.3494], ["Ho", 0.5967, 0.0796, 0.6126], ["O", 0.1698, 0.69, 0.3632], ["Ho", 0.3823, 0.7657, 0.3774], ["Ho", 0.8353, 0.0152, 0.5555], ["O", 0.4354, 0.9737, 0.6915], ["O", 0.0344, 0.8144, 0.2966], ["O", 0.0752, 0.2879, 0.8479], ["O", 0.4517, 0.6513, 0.4529], ["Ho", 0.125, 0.2011, 0.7637], ["Ho", 0.4195, 0.1529, 0.3962], ["H", 0.3398, 0.4083, 0.2161], ["H", 0.998, 0.1389, 0.2411], ["H", 0.2651, 0.9827, 0.2239], ["H", 0.7696, 0.8548, 0.2324], ["H", 0.0956, 0.2561, 0.882], ["H", 0.1886, 0.0647, 0.8537], ["H", 0.9342, 0.8024, 0.9049], ["H", 0.4835, 0.4913, 0.8825]]}, "definitions": "The barrier for holes is the channel's valence edge less the insulator's, and that for electrons is the insulator's conduction edge less the channel's. By our own rule, the glass's valence edge passes over one filled level for every 20 anions, which in oxides usually puts it 0.2 to 0.7 eV under the highest, and with nitrogen can put it further. Its conduction edge passes over up to as many empty levels that are spread over fewer than ten atoms.", "run_times": ["r²SCAN and HSE06 on the channel in our DFT code, 2 runs (3 to 12 atoms): 24 to 45 s each on 16 vCPUs (AMD EPYC, Intel Xeon).", "melt, quench and vibrations of the glass with PET-MAD, 6 runs (95 atoms): 888 to 1,069 s each on 4 vCPUs (Intel Xeon).", "r²SCAN relaxation of the glass in our DFT code, 6 runs (95 atoms): 86 to 418 s each on 16 vCPUs (AMD EPYC).", "levels of the glass in our DFT code, once with HSE06 and twice with dielectric-dependent PBE0, 6 runs (95 atoms): 182 to 625 s each on 16 vCPUs (AMD EPYC, Intel Xeon).", "melt and quench of the film with PET-MAD, 16 runs (127 atoms): 2,087 to 2,541 s each on 4 vCPUs (AMD EPYC).", "relaxation of the sheet on the film with PET-MAD and D3, 16 runs (163 atoms): 475 to 734 s each on 4 vCPUs (AMD EPYC).", "r²SCAN+rVV10 relaxation of the stack in our DFT code, 16 runs (163 atoms): 100 to 213 s each on 16 vCPUs (AMD EPYC, Intel Xeon)."]}